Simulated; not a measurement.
{"material": "amorphous SiO₂/largely crystalline HfO₂ with an oxide layer of 50% In and 50% Th", "family": "dipole layers between amorphous silica and largely crystalline hafnia", "design": {"dopant": "Th", "codopant": "In", "share": 50}, "added_cations_1e14_per_cm2": {"In": 3.63, "Th": 3.63}, "method": "Learned potentials made this structure. NEP89 quenched the two films, and PET-MAD relaxed them, and then, with every mass set to 25 u, melted the middle of the stack at 5000 K, held it at 3200 K for 4.5 ps, cooled it to 1400 K in 9 ps and then to 100 K, and relaxed it. r²SCAN at 500 eV (PAW, Γ point, dipole correction) then relaxed it for up to 12 steps, towards 0.12 eV/Å. Atoms tagged 0 stayed where the potentials put them, and those tagged 2 moved as one body. The undoped stacks' and crystalline oxides' values were calculated beforehand in the DFT code, with the same PAW files. A threshold shift is the vacuum step of a blank, which is the same stack with a layer of HfO₂, less this stack's.", "check_against_measurements": "This method missed its check: for six elements, differences between mean shifts were 0.32 V off, where 0.25 was allowed and predicting no change gives 0.44. That supports a large change's direction, and not its size. The other quantities are unchecked. No measured shift was compared for In. No measured shift was compared for Th.", "limits": "There is no silicon channel, gate metal or fixed charge, and the layer was put at the interface by hand. The potentials have no explicit long-range electrostatics. PET-MAD's energies favour large dipoles more than r²SCAN's do, so it probably exaggerates differences between layers. The slab's free faces can set its gap. The melt's height is fixed by an assumed volume for each oxide, which the added thickness mostly repeats.", "note": "This is one small glass. Its step scatters from glass to glass by 0.6 to 1.2 V, depending on the layer, so only the mean of many is a prediction. A state's shares are as the DFT code divides it among the atoms, and another division would give other shares.", "zero_of_the_shifts": "The blank only adds HfO₂ to HfO₂, which should shift nothing, yet its vacuum step lies 0.26 ± 0.05 V from that of the stack with no layer, for an unknown cause. So the zero of these shifts is unsure by about that much, and those from the blank were mostly more negative than the measured ones. This layer's mean shift is negative from the blank and positive from the stack with no layer, so the calculation doesn't show which way it moves a threshold.", "threshold_shift_of_all_cells_V": {"mean": -0.2, "standard_error": 0.065, "cells": 126, "mean_from_the_stack_with_no_layer": 0.063}, "r2SCAN": {"vacuum_step_hafnia_less_silica_eV": -0.467, "slab_gap_eV": 3.221, "highest_filled_state_shares": {"O": 0.94, "Si": 0.0, "Hf": 0.04, "In": 0.0, "Th": 0.0}, "lowest_empty_state_shares": {"O": 0.55, "Si": 0.04, "Hf": 0.03, "In": 0.35, "Th": 0.03}, "threshold_shift_V": -1.173, "largest_force_left_eV_per_angstrom": 0.471, "dopants": {"In": {"effective_coordination_number": 4.36, "oxygen_bond_angstrom": 2.095, "share_of_its_oxygens_on_Si": 0.36, "share_of_its_oxygens_on_Hf": 0.71}, "Th": {"effective_coordination_number": 5.02, "oxygen_bond_angstrom": 2.287, "share_of_its_oxygens_on_Si": 0.45, "share_of_its_oxygens_on_Hf": 0.55}}, "Si_O_Si_bridges": 40, "oxygens_on_one_Si": 16, "O_O_bonds": 0}, "HSE06_on_that_structure": {"vacuum_step_hafnia_less_silica_eV": -0.539, "slab_gap_eV": 4.32}, "structure_from_the_learned_potentials": {"cell_angstrom": [10.5, 10.5, 29.0], "elements": "O O Si O Si O Si O O O O Si O Si O O Si O O O O O O Si O O O O Si O O O Si Si Si O O Si O O Si O Si O O Si Si O O Si O Si Si O Si Si O O O O O O O O O O O Si O O Si Si O O Hf Hf O O O Hf Hf O O O O Hf Hf O Hf O Hf Hf O O O O O O O Hf Hf O O O O O O O O O Hf Hf O O O Hf Hf O O Hf O Hf O O O O Hf O Hf Hf O Hf Hf O O O O O Hf O Hf O O O In Th O Th O O In O Th O Th O In O In O O O O O O O", "tags": "0000110011101101010100000011000010000101101100111010111101000110010010101112212211121221222121112122111121111221121212222122211122211222121212211111111111111111111111", "positions_angstrom": [[2.664, 7.051, 7.262], [5.564, 3.476, 7.733], [6.219, 0.589, 6.763], [2.446, 10.055, 8.673], [5.906, 3.104, 11.196], [3.659, 10.31, 11.646], [6.163, 3.412, 6.233], [1.375, 8.033, 5.229], [1.011, 8.688, 12.228], [6.636, 6.482, 9.792], [6.674, 0.204, 16.662], [8.824, 4.387, 7.051], [4.955, 5.768, 11.748], [5.541, 1.2, 13.477], [7.292, 1.156, 7.875], [9.98, 4.161, 12.534], [5.41, 6.345, 5.739], [4.066, 7.062, 9.627], [6.736, 7.254, 5.43], [0.195, 10.274, 10.033], [0.376, 8.959, 7.48], [8.032, 5.595, 7.731], [9.531, 3.603, 8.291], [0.558, 3.048, 8.313], [3.46, 4.846, 8.311], [6.916, 9.828, 6.029], [6.94, 2.289, 10.239], [4.975, 2.257, 12.272], [0.179, 8.973, 5.882], [4.008, 6.889, 5.045], [3.392, 2.081, 8.333], [5.607, 4.732, 5.415], [2.907, 6.335, 15.525], [7.649, 8.38, 6.221], [3.836, 6.4, 8.189], [9.908, 4.815, 5.91], [5.872, 1.86, 5.766], [10.133, 8.556, 13.149], [5.21, 6.528, 7.338], [1.498, 8.03, 9.774], [9.379, 0.032, 11.028], [7.77, 8.082, 7.831], [5.337, 6.912, 10.668], [9.214, 6.818, 9.764], [9.162, 8.438, 5.583], [3.307, 0.58, 7.711], [7.903, 6.782, 8.816], [9.666, 6.968, 13.159], [1.15, 2.934, 9.794], [0.934, 4.253, 5.805], [6.965, 3.932, 12.085], [4.21, 3.451, 8.597], [6.999, 0.87, 9.468], [6.165, 0.019, 12.529], [1.015, 9.341, 8.943], [5.21, 9.925, 11.334], [0.987, 2.714, 5.183], [4.624, 3.456, 10.186], [1.383, 4.032, 7.334], [1.86, 5.415, 5.171], [4.829, 0.07, 7.459], [1.47, 6.095, 11.455], [5.6, 0.151, 9.911], [2.594, 0.757, 6.256], [7.766, 3.491, 6.251], [8.162, 10.408, 9.985], [0.278, 0.039, 5.376], [2.464, 6.873, 5.642], [5.623, 8.371, 11.264], [0.528, 1.597, 7.565], [1.877, 7.675, 11.3], [1.073, 1.298, 6.035], [6.621, 6.72, 16.559], [7.959, 6.651, 19.273], [8.965, 1.898, 19.739], [2.478, 8.737, 23.534], [1.008, 8.74, 22.141], [9.327, 1.492, 11.731], [8.978, 8.748, 21.933], [2.48, 1.735, 23.534], [9.051, 8.528, 19.726], [0.155, 9.17, 14.512], [7.868, 3.812, 19.499], [1.332, 10.488, 23.955], [8.378, 4.597, 14.594], [2.479, 5.233, 23.532], [10.396, 3.486, 22.418], [1.741, 2.038, 18.171], [7.733, 5.239, 23.518], [3.777, 6.986, 23.904], [5.142, 6.988, 22.428], [6.106, 3.297, 18.752], [3.776, 10.486, 23.909], [10.244, 3.395, 20.324], [5.09, 7.1, 20.313], [10.368, 4.985, 18.073], [8.979, 1.738, 21.936], [4.319, 0.645, 14.329], [1.011, 5.236, 22.135], [5.14, 10.487, 22.431], [3.751, 5.444, 19.852], [1.565, 1.074, 13.057], [2.606, 7.019, 19.574], [10.076, 8.705, 18.095], [3.724, 8.741, 21.948], [2.634, 3.746, 12.486], [7.059, 1.458, 19.287], [4.845, 3.422, 20.344], [4.8, 10.498, 20.305], [6.254, 8.739, 22.135], [5.143, 3.487, 22.428], [1.458, 4.025, 17.621], [2.367, 10.364, 19.471], [6.256, 1.736, 22.142], [2.56, 3.923, 19.392], [10.398, 6.988, 22.417], [6.218, 7.205, 18.481], [9.029, 6.991, 23.886], [6.586, 10.486, 23.953], [7.731, 8.739, 23.52], [8.982, 5.24, 21.933], [5.904, 10.49, 18.418], [1.332, 3.488, 23.955], [9.028, 10.49, 23.897], [3.728, 1.734, 21.948], [0.856, 3.692, 15.649], [3.554, 8.747, 19.864], [9.435, 1.55, 17.758], [7.734, 1.736, 23.524], [10.394, 10.49, 22.421], [3.776, 3.483, 23.904], [8.501, 2.827, 12.974], [3.272, 1.833, 19.678], [6.256, 5.239, 22.134], [6.587, 3.491, 23.949], [1.335, 6.985, 23.949], [6.71, 3.377, 16.774], [9.027, 3.489, 23.889], [9.35, 5.224, 19.748], [3.728, 5.234, 21.948], [3.199, 5.591, 12.736], [1.01, 1.739, 22.139], [6.588, 6.99, 23.948], [9.874, 0.034, 20.133], [9.874, 5.8, 11.333], [6.4, 5.041, 15.343], [4.749, 8.732, 18.222], [2.612, 9.6, 14.076], [2.696, 5.475, 16.868], [7.206, 9.037, 19.05], [0.823, 1.838, 14.803], [6.761, 2.064, 14.137], [0.723, 10.491, 17.816], [1.752, 6.043, 14.348], [2.508, 1.958, 11.32], [1.784, 0.348, 15.829], [7.903, 1.675, 16.151], [4.175, 5.662, 14.616], [10.361, 5.184, 14.419], [10.237, 6.981, 20.365], [3.077, 7.926, 15.571], [3.2, 7.66, 12.239], [9.289, 1.91, 14.621], [5.288, 5.251, 18.464], [9.134, 9.407, 12.183], [4.644, 1.782, 18.276]]}, "structure_after_r2SCAN": {"cell_angstrom": [10.5, 10.5, 29.0], "elements": "O O Si O Si O Si O O O O Si O Si O O Si O O O O O O Si O O O O Si O O O Si Si Si O O Si O O Si O Si O O Si Si O O Si O Si Si O Si Si O O O O O O O O O O O Si O O Si Si O O Hf Hf O O O Hf Hf O O O O Hf Hf O Hf O Hf Hf O O O O O O O Hf Hf O O O O O O O O O Hf Hf O O O Hf Hf O O Hf O Hf O O O O Hf O Hf Hf O Hf Hf O O O O O Hf O Hf O O O In Th O Th O O In O Th O Th O In O In O O O O O O O", "tags": "0000110011101101010100000011000010000101101100111010111101000110010010101112212211121221222121112122111121111221121212222122211122211222121212211111111111111111111111", "positions_angstrom": [[2.664, 7.051, 7.262], [5.564, 3.476, 7.733], [6.219, 0.589, 6.763], [2.446, 10.055, 8.673], [5.951, 3.155, 11.136], [3.685, 10.283, 11.576], [6.163, 3.412, 6.233], [1.375, 8.033, 5.229], [0.985, 8.681, 12.158], [6.602, 6.431, 9.798], [6.67, 0.695, 16.033], [8.824, 4.387, 7.051], [4.932, 5.794, 11.886], [5.628, 1.228, 13.376], [7.292, 1.156, 7.875], [10.082, 4.306, 12.506], [5.41, 6.345, 5.739], [4.06, 7.006, 9.654], [6.736, 7.254, 5.43], [0.212, 10.257, 9.989], [0.376, 8.959, 7.48], [8.032, 5.595, 7.731], [9.531, 3.603, 8.291], [0.558, 3.048, 8.313], [3.46, 4.846, 8.311], [6.916, 9.828, 6.029], [6.96, 2.289, 10.206], [5.02, 2.254, 12.151], [0.179, 8.973, 5.882], [4.008, 6.889, 5.045], [3.392, 2.081, 8.333], [5.607, 4.732, 5.415], [2.734, 6.432, 15.506], [7.649, 8.38, 6.221], [3.836, 6.4, 8.189], [9.908, 4.815, 5.91], [5.872, 1.86, 5.766], [10.151, 8.66, 13.144], [5.21, 6.528, 7.338], [1.519, 8.007, 9.731], [9.427, 0.096, 10.974], [7.77, 8.082, 7.831], [5.319, 6.87, 10.713], [9.174, 6.892, 9.761], [9.162, 8.438, 5.583], [3.307, 0.58, 7.711], [7.87, 6.781, 8.821], [9.558, 7.111, 13.14], [1.202, 2.946, 9.768], [0.934, 4.253, 5.805], [6.992, 4.09, 11.92], [4.21, 3.451, 8.597], [7.025, 0.855, 9.465], [6.194, -0.012, 12.474], [1.023, 9.321, 8.93], [5.236, 9.898, 11.296], [0.987, 2.714, 5.183], [4.644, 3.525, 10.164], [1.383, 4.032, 7.334], [1.86, 5.415, 5.171], [4.829, 0.07, 7.459], [1.463, 6.1, 11.404], [5.622, 0.132, 9.876], [2.594, 0.757, 6.256], [7.766, 3.491, 6.251], [8.18, 10.388, 9.973], [0.278, 0.039, 5.376], [2.464, 6.873, 5.642], [5.652, 8.342, 11.252], [0.528, 1.597, 7.565], [1.888, 7.683, 11.27], [1.073, 1.298, 6.035], [6.448, 7.244, 15.83], [7.591, 7.254, 18.581], [8.65, 2.517, 19.112], [2.224, 9.341, 22.811], [0.754, 9.344, 21.417], [9.435, 1.626, 11.473], [8.724, 9.352, 21.21], [2.226, 2.339, 22.81], [8.65, 9.106, 19.062], [0.283, 9.191, 14.494], [7.537, 4.368, 18.959], [1.078, 11.092, 23.231], [8.33, 4.615, 14.362], [2.225, 5.837, 22.808], [10.142, 4.09, 21.695], [1.536, 2.413, 17.748], [7.479, 5.842, 22.795], [3.523, 7.59, 23.181], [4.888, 7.591, 21.705], [5.819, 3.875, 18.056], [3.522, 11.09, 23.186], [10.06, 4.055, 19.456], [4.78, 7.64, 19.564], [9.823, 5.57, 17.238], [8.725, 2.341, 21.213], [4.366, 0.758, 14.217], [0.757, 5.84, 21.412], [4.886, 11.091, 21.708], [3.389, 5.98, 19.022], [1.554, 1.018, 12.813], [2.277, 7.613, 18.934], [9.624, 9.283, 17.415], [3.47, 9.345, 21.225], [2.596, 3.664, 12.624], [6.839, 2.026, 18.492], [4.608, 4.011, 19.637], [4.542, 11.123, 19.587], [6.0, 9.342, 21.412], [4.889, 4.09, 21.704], [0.891, 4.292, 17.536], [2.069, 10.805, 18.924], [6.002, 2.339, 21.418], [2.216, 4.338, 19.103], [10.144, 7.592, 21.694], [5.892, 7.779, 17.698], [8.775, 7.594, 23.163], [6.332, 11.089, 23.23], [7.477, 9.343, 22.796], [8.728, 5.843, 21.21], [5.628, 11.078, 17.642], [1.078, 4.091, 23.232], [8.774, 11.094, 23.173], [3.474, 2.338, 21.224], [0.868, 3.938, 15.484], [3.324, 9.26, 19.168], [9.392, 2.333, 17.227], [7.48, 2.34, 22.801], [10.14, 11.094, 21.698], [3.522, 4.087, 23.18], [8.633, 2.94, 12.745], [3.095, 2.288, 19.092], [6.002, 5.842, 21.41], [6.333, 4.095, 23.226], [1.081, 7.589, 23.226], [6.508, 3.922, 16.127], [8.773, 4.093, 23.166], [8.954, 5.873, 18.998], [3.474, 5.837, 21.224], [3.044, 5.566, 12.751], [0.756, 2.342, 21.416], [6.334, 7.593, 23.224], [9.57, 0.613, 19.446], [9.855, 5.916, 11.339], [6.334, 5.523, 14.629], [4.461, 9.336, 17.466], [2.618, 9.682, 14.027], [2.37, 5.721, 16.919], [6.818, 9.6, 18.415], [1.104, 2.269, 14.385], [6.898, 2.162, 13.787], [0.44, 10.956, 17.315], [1.624, 6.225, 14.27], [2.619, 1.93, 11.221], [1.841, 0.69, 15.517], [7.895, 2.269, 15.731], [3.943, 5.626, 14.638], [10.2, 5.42, 14.516], [9.901, 7.566, 19.641], [3.073, 7.993, 15.504], [3.199, 7.661, 12.206], [9.501, 2.073, 14.311], [5.011, 5.823, 17.726], [9.184, 9.6, 12.234], [4.405, 2.352, 17.573]]}, "run_times": ["melt and quench of 2 cells with the learned potential PET-MAD, 64 runs (166 atoms): 2,127 to 7,478 s each on 4 vCPUs (AMD EPYC, Intel Xeon).", "r²SCAN relaxation, 128 runs (166 atoms): 109 to 1,569 s each on 16 vCPUs (AMD EPYC, Intel Xeon).", "HSE06 single point, 4 runs (166 atoms): 486 to 1,029 s each on 16 vCPUs (AMD EPYC, Intel Xeon)."]}